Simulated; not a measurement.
{"formula": "Ga7AlAs8", "space_group": "F-43m", "property": "point defect", "of": {"defect": "As on Ga's site", "site": ["Ga", "4a", 0, 0, 0]}, "method": {"name": "HSE06 supercell at one k-point, with the atoms relaxed from where r²SCAN left them after a search in PBEsol, and corrected for its size, with r²SCAN's changes of energy in a larger supercell of 128 atoms", "program": "VASP 6.6.1, with our DFT code for the band gap and the permittivities, and pydefect 0.10.1 for the correction", "known_error": "This sort of defect wasn't checked systematically, but donors' levels deeper than 0.1 eV were 0.3 eV from measured ones on average, and anion vacancies' 0.5 eV; those tests had no larger supercell and no relaxation in the hybrid."}, "notes": ["Only the nearest neighbours are listed, so longer bonds may be left out. An element's sites are numbered in the order in which the structure lists them."], "caution": "Some of these results are doubtful; see the notes after them.", "values": {"host_band_gap_eV": 1.46, "stable_charges": [2, 1, 0], "further_charges_may_be_stable": true, "transition_levels": [{"charges": "+2/+1", "above_valence_band_eV": 0.52, "below_conduction_band_eV": 0.94}, {"charges": "+1/0", "above_valence_band_eV": 0.92, "below_conduction_band_eV": 0.54}], "capture_of_a_carrier": {"charge_before": 0, "captures": "hole", "zero_phonon_line_eV": 0.92, "relaxation_energy_eV": 0.14, "mean_phonon_energy_meV": 25, "huang_rhys_factor": 5.8, "classical_barrier_to_nonradiative_capture_eV": 1.04, "emission_peak_if_radiative_eV": 0.78, "emission_width_at_300_K_eV": 0.21}}, "structure": {"cell": {"a": 11.337}, "sites": [["Ga", "4a", 0, 0, 0], ["Ga", "24g", 0.0002, 0.25, 0.25], ["Al", "4b", 0.5, 0.5, 0.5], ["As", "16e", 0.3751, 0.3751, 0.3751], ["As", "16e", 0.875, 0.875, 0.875]], "relaxed_in": "r²SCAN", "starting_structure": "an ordered model of a disordered alloy, made by putting other elements into a structure from the Materials Project or the Crystallography Open Database and relaxing it with the learned potential PET-OMat"}, "ground_state": {"method": "r²SCAN", "program": "our DFT code", "energy_above_hull_meV_per_atom": 1, "magnetic_order": "none"}, "notes_on_the_results": {"notes": ["Charges from +2 to 0 were calculated, in a supercell of 64 atoms whose images lie 11.3 Å apart. There, at one mean-value k-point, away from Γ, VASP relaxed 19 defect structures with PBEsol, and then, with r²SCAN, the best at each charge that the defect held. A relaxation stops, often at its first step in the second functional, once it is predicted to gain under 4 meV more in the first or 8 meV in the second, and that gain is counted. One that runs out of steps may have up to 50 meV left. The size correction (after Kumagai and Oba) uses a static permittivity of 13.1. Each of two sites of Ga had its own search through the charges. The numbers here are for the site Ga1, on which the defect costs least in r²SCAN, to within 0.05 eV, at a charge of 0.", "VASP then relaxed the perfect cell and three of the defect's structures in HSE06, on the same lattice. The perfect cell's atoms hardly moved. The valence-band top is the perfect cell's highest level, moved by r²SCAN's step from its k-point to the true top, and the gap of 1.5 eV is HSE06's by our DFT code.", "With r²SCAN, VASP also relaxed the states that are stable or nearly so in a larger supercell, of 128 atoms whose images lie 16.0 Å apart, and corrected them likewise. That changed their energies by +0.02 eV at +2, +0.03 eV at +1 and +0.11 eV at 0. HSE06 wasn't run in that cell, and its energies at those charges are given the same changes.", "As the Fermi level rises through the gap, the defect's charge goes from +2 to +1, then 0. (+2/+1) lies 0.52 eV above the valence-band top and 0.94 eV below the conduction-band bottom. (+1/0) lies 0.92 eV above the valence-band top and 0.54 eV below the conduction-band bottom. No negative state was found to be stable in the gap.", "Counting from the valence-band top, the study from r²SCAN's energies, in the same gap, has (+2/+1) at 0.36 eV; (+1/0) at 0.80 eV.", "At a charge of +2, it has 4 As at 2.47 Å, where Ga had 4 As at 2.45 Å. At a charge of +1, with one unpaired electron and 65% of the atoms' spin on four As, it has 4 As at 2.53 Å, where Ga had 4 As at 2.45 Å. At a charge of 0, it has 4 As at 2.52 to 2.57 Å, where Ga had 4 As at 2.45 Å.", "The defect's own relaxation in HSE06 gained 0.01 eV at +2, 0.00 eV at +1 and 0.01 eV at 0.", "At a charge of 0 the defect can capture a hole from the valence-band top, which frees 0.92 eV. The atoms then move, by 2.3 amu^½ Å in mass-weighted distance, and give 0.14 eV to phonons, so the emission peaks at 0.78 eV. By the forces that set off that motion, the phonons' mean energy is 25 meV, and so the Huang–Rhys factor is 5.8. That makes the band 0.14 eV wide at half its height in the cold, and 0.21 eV at 300 K. The two states' parabolas cross 1.0 eV up, which is the classical barrier to capture without light. Any error in HSE06's gap passes into these energies. Stiff modes rule the phonons' mean energy, so the Huang–Rhys factor is a lower bound. In our one test, HSE06 put the emission of C in GaN 0.6 eV too low.", "No run was made at a negative charge, since the search stops where PBEsol shows no level of the defect's own for more electrons, so such a state isn't ruled out.", "The levels on the other site are only for information, and are from r²SCAN's energies in the first supercell, counted from HSE06's valence-band top. On Ga2 it costs 0.01 eV less in mid-gap, and has (+2/+1) at 0.32 eV; (+1/0) at 0.70 eV.", "The remaining notes are on the crystal's structure and ground state.", "At its size, the gap in r²SCAN is typically 20 to 40% too narrow, by our tests, and can be under half the real one."]}, "run_times": {"this_property": ["Our DFT code, r²SCAN single point (16 atoms, 3×3×3 k-mesh): 10 s on 4 vCPUs (AMD EPYC).", "Our DFT code, HSE06 single point (16 atoms, 4×4×4 k-mesh): 46 s on 16 vCPUs (AMD EPYC).", "Our DFT code, r²SCAN single point with band energies (16 atoms, 4×4×4 k-mesh, bands at 4 k-points): 15 s on 4 vCPUs (AMD EPYC).", "Our DFT code, r²SCAN DFPT Γ-point phonons, permittivity and Born charges with their ground state (16 atoms, 4×4×4 k-mesh, 7×7×7 k-mesh for the density and further k-points of its own for the field's response): 89 s on 16 vCPUs (AMD EPYC).", "pydefect, finite-size charge corrections, 17 runs: 1 to 4 s each on 4 vCPUs, summing to 43 s.", "Its runs, timed or not, include those on the perfect crystal, and the semilocal search for the defect's structures."]}}